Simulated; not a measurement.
{"formula": "Zr3PtAl3", "space_group": "Cmcm", "property": "relaxed structure and formation energy", "method": {"name": "r²SCAN", "program": "dft", "known_error": "On alloys and other crystals with few anions or none in our tests, it missed measured formation enthalpies by 0.05 eV per atom and volumes by 1.5% on average. Its competing phases and elements may have used any of our builds. Put on one zero, their energies agreed within 0.13 meV per atom in nine of ten, but about one magnetic run in fifty ended in another state."}, "notes": ["The values with spin–orbit coupling rest on a further run, with no atom moved. All the others leave it out.", "The hull is built from a list of measured and predicted phases of these elements, in the same method. Most of those were relaxed by a learned potential and then loosely by DFT, which in a few left the potential's cell as it was.", "In our tests the cohesive energies of 22 transition metals missed by 0.4 eV per atom on average, and a compound carries its elements' errors in proportion.", "The states at the Fermi level are averaged over about 0.1 eV.", "A label such as Zr1 counts that element's sites, in the structure's order.", "The formation energy is relative to ω-Zr (lower in r²SCAN than its usual form), fcc Pt and fcc Al.", "Our list of phases has no other structure of this formula, so none was compared."], "structure": {"cell": {"a": 3.544, "b": 10.66, "c": 13.947}, "sites": [["Zr", "4c", 0, 0.0059, 0.25], ["Zr", "8f", 0, 0.3044, 0.5946], ["Pt", "4a", 0, 0, 0], ["Al", "4c", 0, 0.2736, 0.25], ["Al", "8f", 0, 0.4137, 0.1018]], "relaxed_in": "r²SCAN", "before_relaxation": {"source": "a calculated one from the Alexandria database", "space_group": "Cmcm", "cell": {"a": 3.555, "b": 10.695, "c": 13.993}, "sites": [["Zr", "4c", 0, 0.0059, 0.25], ["Zr", "8f", 0, 0.3047, 0.5942], ["Pt", "4a", 0, 0, 0], ["Al", "4c", 0, 0.2719, 0.25], ["Al", "8f", 0, 0.4132, 0.1025]]}}, "values": {"formation_energy_eV_per_atom": -0.713, "energy_above_hull_meV_per_atom": 91, "cohesive_energy_eV_per_atom": 5.5, "band_gap_eV": 0.0, "states_at_fermi_level_per_eV_per_atom": 0.54, "unenhanced_sommerfeld_coefficient_mJ_per_K2_per_mol_of_atoms": 1.28, "density_g_per_cm3": 6.93, "volume_Å3_per_atom": 18.82, "magnetic_order": "none", "formation_energy_with_spin_orbit_eV_per_atom": -0.711, "band_gap_with_spin_orbit_eV": 0.0, "states_at_fermi_level_with_spin_orbit_per_eV_per_atom": 0.54, "dimensions_of_bonding": 3, "is_polar": false, "nearest_neighbours_Å": {"Pt–Al": 2.45, "Al–Al": 2.55, "Zr–Al": 2.85}, "neighbours": {"Zr1": "7 Al (1 at 2.85, 4 at 2.89 and 2 at 3.04 Å), 6 Zr (4 at 3.45 and 2 at 3.54 Å) and 2 Pt at 3.49 Å", "Zr2": "6 Al at 2.92 to 3.01 Å, 2 Pt at 3.04 Å and 6 Zr (2 at 3.38, 2 at 3.45 and 2 at 3.54 Å) [1 more Pt at 3.50 Å]", "Pt": "4 Al at 2.45 Å and 4 Zr at 3.04 Å", "Al1": "2 Al at 2.55 Å (108° apart) and 7 Zr (1 at 2.85, 4 at 2.92 and 2 at 3.04 Å)", "Al2": "2 Pt at 2.45 Å, 1 Al at 2.55 Å and 6 Zr at 2.89 to 3.01 Å"}, "shortest_distances_of_other_pairs_Å": {"Pt–Pt": 3.54}, "lowest_mixture_of_other_formulas": [{"formula": "Zr4Al3", "space_group": "P6/mmm", "share_of_atoms": 0.4, "formation_energy_eV_per_atom": -0.512, "structure_is_from": "the Materials Project"}, {"formula": "Zr2PtAl3", "space_group": "P6_3/mmc", "share_of_atoms": 0.343, "formation_energy_eV_per_atom": -0.893, "structure_is_from": "Alexandria"}, {"formula": "ZrPtAl", "space_group": "P-62c", "share_of_atoms": 0.257, "formation_energy_eV_per_atom": -1.139, "structure_is_from": "the Materials Project"}], "energy_above_that_mixture_meV_per_atom": 91}, "notes_on_the_results": {"notes": ["DFT reaches this structure both by itself and after a learned potential has taken the relaxation's first steps. No distortion of lower symmetry was looked for, except any that an order of spins or orbitals brings, so the crystal may be unstable against one.", "No lower state came from starting with parallel or opposed spins."]}, "run_times": {"relaxation_and_ground_state": ["The learned potential PET-MAD, first guess at the structure, which DFT may not use (14 atoms): 15 s on 4 vCPUs (AMD EPYC).", "r²SCAN single point, 3 runs (14 atoms): from 12 s (180 k-points, light settings) to 18 s (40 k-points, spin-polarised) on 4 vCPUs (AMD EPYC), summing to 45 s.", "r²SCAN single point, 9 runs: from 7 s (14 atoms, 180 k-points, spin-polarised, light settings) to 29 s (28 atoms, 90 k-points, spin-polarised, light settings) on 16 vCPUs (AMD EPYC), summing to 2.1 min.", "r²SCAN relaxation, 3 runs (14 atoms): from 12 s (225 k-points, 4 steps) to 19 s (384 k-points, 5 steps) on 16 vCPUs (AMD EPYC), summing to 49 s.", "r²SCAN relaxation (14 atoms, 54 k-points, 4 steps): 17 s on 4 vCPUs (AMD EPYC).", "r²SCAN single point with band energies (14 atoms, 192 k-points, bands at 188 k-points): 14 s on 16 vCPUs (AMD EPYC).", "r²SCAN single point with density of states (14 atoms, 96 k-points, 768-point k-mesh for the density of states): 12 s on 16 vCPUs (AMD EPYC).", "r²SCAN+SOC single point with density of states (14 atoms, 96 k-points, 768-point k-mesh for the density of states): 53 s on 16 vCPUs (AMD EPYC).", "Together these used 73 vCPU-minutes."]}}